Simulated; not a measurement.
{"formula": "Ca2CuF8", "space_group": "C2/m", "property": "lattice thermal conductivity", "of": {"temperature_K": 300}, "method": {"name": "harmonic phonons by finite displacements in r²SCAN", "program": "Our DFT code for the forces and phonopy 4.13 for the interpolation, with our own scripts for the force constants and sums", "known_error": "In our tests of r²SCAN, 11 of 136 crystals with a measured structure had an imaginary mode, and in 7 crystals whose lowest mode was at 20i to 73i cm⁻¹, VASP's lay within 9 cm⁻¹ of it."}, "notes": ["Wavevectors q are in the reciprocal axes of the conventional cell.", "The remaining notes are on the crystal's structure and ground state.", "r²SCAN can choose the wrong magnetic order, or give one to a crystal that really has none."], "caution": "Some of these results are doubtful; see the notes after them.", "structure": {"cell": {"a": 9.458, "b": 7.185, "c": 4.435, "beta": 110.17}, "sites": [["Ca", "4i", 0.3409, 0, 0.6407], ["Cu", "2a", 0, 0, 0], ["F", "4i", 0.1124, 0, 0.7626], ["F", "4i", 0.4082, 0, 0.1903], ["F", "8j", 0.1301, 0.177, 0.2621]], "relaxed_in": "r²SCAN", "starting_structure": "a calculated one from the Alexandria database"}, "values": {"conductivity_W_per_m_K": null}, "ground_state": {"method": "r²SCAN", "program": "our DFT code", "energy_above_hull_meV_per_atom": 40, "magnetic_order": "antiferromagnetic"}, "notes_on_the_results": {"notes": ["Those differ slightly, which adds to the error of any difference between the runs, and can by itself fail a check.", "No conductivity was calculated, since the Boltzmann equation needs every phonon to be real.", "There are imaginary modes at 3 of the 6 wavevectors that were calculated. The lowest calculated mode is 49i cm⁻¹ at q = (0, 0, 1/2). It has 99% of its kinetic energy on F. F moves furthest. So the crystal would distort at 0 K, unless zero-point motion prevents it. Heat can make such a structure stable, which harmonic phonons can't show.", "The remaining notes are on the crystal's structure and ground state.", "Without a U, the gap in r²SCAN of a compound with moments on an open d shell can be several times too narrow."]}, "run_times": {"this_property": ["Our DFT code, r²SCAN single point, 92 runs (spin-polarised): from 53 s (22 atoms, 240 k-points) to 5.5 min (44 atoms, 120 k-points) on 16 vCPUs (AMD EPYC), summing to 3.0 h.", "Our DFT code, PBEsol+U single point, 11 runs (22 atoms, spin-polarised): from 14 s to 36 s (both of those: 45 k-points) on 4 vCPUs (AMD EPYC), summing to 3.9 min.", "Our DFT code, PBEsol+U single point (22 atoms, 360 k-points, spin-polarised): 46 s on 16 vCPUs (AMD EPYC).", "Our DFT code, PBEsol+U search for the lowest filling of the orbitals, 2 runs (22 atoms, 12 k-points, spin-polarised, light settings): 14 s to 2.0 min each on 4 vCPUs (AMD EPYC).", "Our DFT code, PBEsol+U relaxation, 2 runs (22 atoms, spin-polarised): 42 s (144 k-points, 10 steps) and 1.8 min (360 k-points, 9 steps) on 16 vCPUs (AMD EPYC).", "Our DFT code, PBEsol+U single point (22 atoms, 24 k-points, spin-polarised, light settings): 27 s on 4 vCPUs (AMD EPYC).", "Our DFT code, PBEsol+U single point with band energies, 2 runs (22 atoms, 360 k-points, spin-polarised): 29 s (bands at 25 k-points) and 63 s (bands at 236 k-points) on 16 vCPUs (AMD EPYC).", "phonopy, phonon spectrum and thermal properties from given force constants (11 atoms): 1 s on 4 vCPUs (AMD EPYC).", "phonopy, phonon density of states from given force constants (11 atoms): 1 s on 4 vCPUs (AMD EPYC).", "Together these used 50 vCPU-hours."]}}